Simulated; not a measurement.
{"formula": "CaAg3Te3", "space_group": "R-3", "property": "Bader charges", "method": {"name": "r²SCAN+rVV10, with Bader's analysis of the density", "program": "our DFT code", "known_error": "In our tests on over 100 crystals, our DFT code's and VASP's mean charges of an element differed by 0.01 e in the median, and by about 0.3 e at most, in perchlorates, where our DFT code's match a calculation with all the electrons."}, "notes": ["A Bader charge is not an oxidation state: in a salt it's usually smaller, and in an alloy it also counts how the atoms share the space.", "Our own script averages the atoms' charges, and gives any maximum of the density on a bond between two like atoms of a non-metal or metalloid to those atoms.", "Electrons between the atoms, as in an electride, count as an atom's unless the density has a maximum there.", "The values leave out spin–orbit coupling."], "structure": {"cell": {"a": 7.736, "c": 22.197}, "sites": [["Ag", "18f", -0.0004, 0.3541, 0.129], ["Ca", "6c", 0, 0, 0.3336], ["Te", "18f", 0.0003, 0.3172, 0.9234]], "relaxed_in": "r²SCAN+rVV10", "starting_structure": "a calculated one from the Alexandria database"}, "values": {"mean_charges_e": {"Ag": 0.14, "Ca": 1.44, "Te": -0.62}, "mean_basin_volumes_Å3": {"Ag": 21.7, "Ca": 14.5, "Te": 37.4}}, "ground_state": {"method": "r²SCAN+rVV10", "program": "our DFT code", "energy_above_hull_meV_per_atom": 71, "magnetic_order": "none"}, "run_times": {"this_property": ["Our DFT code, r²SCAN+rVV10 single point with Bader charges (14 atoms, 245 k-points): 27 s on 16 vCPUs (Intel Xeon)."]}}